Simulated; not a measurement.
{"formula": "MnPd6Sn", "space_group": "P4/mmm", "property": "relaxed structure and formation energy", "method": {"name": "r²SCAN", "program": "dft", "known_error": "On magnetic metals in our tests, it missed measured formation enthalpies by 0.08 eV per atom and volumes by 2% on average. Its competing phases and elements may have used any of our builds. Put on one zero, their energies agreed within 0.13 meV per atom in nine of ten, but about one magnetic run in fifty ended in another state."}, "notes": ["A learned potential took the relaxation's first steps, and DFT finished it. No distortion of lower symmetry was looked for, except any that an order of spins or orbitals brings, so the crystal may be unstable against one.", "The values with spin–orbit coupling rest on a further run, with no atom moved and the spins started along c. All the others leave it out.", "The hull is built from a list of measured and predicted phases of these elements, in the same method. Most of those were relaxed by a learned potential and then loosely by DFT, which in a few left the potential's cell as it was.", "In our tests the cohesive energies of 22 transition metals missed by 0.4 eV per atom on average, and a compound carries its elements' errors in proportion.", "The states at the Fermi level are averaged over about 0.1 eV.", "A label such as Pd1 counts that element's sites, in the structure's order.", "The formation energy is relative to antiferromagnetic δ-Mn (lower in r²SCAN than its usual form), fcc Pd (ferromagnetic in r²SCAN, unlike the real metal; the moments lower that metal by about 10 meV per Pd atom) and grey Sn.", "Our list of phases has no other structure of this formula, so none was compared.", "r²SCAN puts grey tin, the reference for Sn, about 0.1 eV per atom too far below white tin, the metal (against the real difference in Mehl et al., arXiv:2010.07168). So a metal's formation energy can be about 0.1 eV too high for each Sn atom, as our fit to measured intermetallics also finds, with a wide scatter. That changes its energy above the hull only where elemental Sn is a competing phase.", "r²SCAN can give a metal moments that are too large, or that the real one lacks, and can choose the wrong order."], "structure": {"cell": {"a": 3.976, "c": 7.812}, "sites": [["Mn", "1a", 0, 0, 0], ["Pd", "1c", 0.5, 0.5, 0], ["Pd", "1d", 0.5, 0.5, 0.5], ["Pd", "4i", 0, 0.5, 0.2451], ["Sn", "1b", 0, 0, 0.5]], "relaxed_in": "r²SCAN", "before_relaxation": {"source": "a calculated one from the Alexandria database", "space_group": "P4/mmm", "cell": {"a": 4, "c": 7.893}, "sites": [["Mn", "1a", 0, 0, 0], ["Pd", "1c", 0.5, 0.5, 0], ["Pd", "1d", 0.5, 0.5, 0.5], ["Pd", "4i", 0, 0.5, 0.244], ["Sn", "1b", 0, 0, 0.5]]}}, "values": {"formation_energy_eV_per_atom": -0.419, "energy_above_hull_meV_per_atom": 13, "cohesive_energy_eV_per_atom": 4.31, "band_gap_eV": 0.0, "states_at_fermi_level_per_eV_per_atom": 0.63, "unenhanced_sommerfeld_coefficient_mJ_per_K2_per_mol_of_atoms": 1.48, "density_g_per_cm3": 10.92, "volume_Å3_per_atom": 15.44, "magnetic_order": "ferromagnetic", "kind_of_order_is_decided_in_this_method": true, "net_moment_μB_per_formula_unit": 4.71, "formation_energy_with_spin_orbit_eV_per_atom": -0.415, "band_gap_with_spin_orbit_eV": 0.0, "states_at_fermi_level_with_spin_orbit_per_eV_per_atom": 0.61, "dimensions_of_bonding": 3, "is_polar": false, "nearest_neighbours_Å": {"Mn–Pd": 2.76, "Pd–Pd": 2.76, "Pd–Sn": 2.81}, "neighbours": {"Mn": "12 Pd (8 at 2.76 and 4 at 2.81 Å) [cuboctahedron]", "Pd1": "8 Pd at 2.76 Å and 4 Mn at 2.81 Å [cuboctahedron]", "Pd2": "4 Sn at 2.81 Å and 8 Pd at 2.81 Å [cuboctahedron]", "Pd3": "2 Mn at 2.76 Å, 8 Pd (2 at 2.76 and 6 at 2.81 Å) and 2 Sn at 2.81 Å [cuboctahedron]", "Sn": "12 Pd at 2.81 Å [cuboctahedron]"}, "shortest_distances_of_other_pairs_Å": {"Mn–Sn": 3.91, "Mn–Mn": 3.98, "Sn–Sn": 3.98}, "lowest_mixture_of_other_formulas": [{"formula": "MnPd3", "space_group": "I4/mmm", "share_of_atoms": 0.5, "formation_energy_eV_per_atom": -0.364, "structure_is_from": "the Materials Project"}, {"formula": "Pd3Sn", "space_group": "Pm-3m", "share_of_atoms": 0.5, "formation_energy_eV_per_atom": -0.5, "structure_is_from": "the Materials Project"}], "energy_above_that_mixture_meV_per_atom": 13}, "notes_on_the_results": {"notes": ["The relaxed crystal is itself among the listed phases, one from Alexandria."]}, "run_times": {"relaxation_and_ground_state": ["The learned potential PET-OMat, first guess at the structure, which DFT may not use (8 atoms): 13 s on 4 vCPUs (AMD EPYC).", "r²SCAN single point, 8 runs (spin-polarised): from 8 s (8 atoms, 64 k-points) to 28 s (8 atoms, 784 k-points) on 4 vCPUs (AMD EPYC), summing to 2.5 min.", "r²SCAN single point, 7 runs (spin-polarised): from 12 s (16 atoms, 200 k-points, light settings) to 58 s (32 atoms, 196 k-points) on 16 vCPUs (AMD EPYC), summing to 3.0 min.", "r²SCAN relaxation (8 atoms, 294 k-points, spin-polarised, 6 steps): 11 s on 16 vCPUs (AMD EPYC).", "r²SCAN single point with band energies (8 atoms, 784 k-points, bands at 186 k-points, spin-polarised): 16 s on 16 vCPUs (AMD EPYC).", "r²SCAN single point with density of states (8 atoms, 144 k-points, 1,152-point k-mesh for the density of states, spin-polarised): 15 s on 16 vCPUs (AMD EPYC).", "r²SCAN+SOC single point with density of states (8 atoms, 144 k-points, 1,152-point k-mesh for the density of states): 27 s on 16 vCPUs (AMD EPYC).", "Together these used 76 vCPU-minutes."]}}